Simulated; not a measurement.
{"title": "HCl breaking the Si–Si dimer bond of (*Si)₂(*SiH)SiH, on Si(100)-(2×1), with one H on each dimer atom", "sort": "cleavage of a dimer bond", "process": "chemical etching, by neutral molecules or atoms in a vacuum, with no ions, light or solvent", "equation": "(*Si)₂(*SiH)SiH + HCl(g) → (*Si)₂SiHCl + *SiH₂", "notation": "A star marks an atom that is bound to the rest of the solid, a dot a dangling bond, and (g) one molecule or atom in the gas.", "surface": "Si(100)-(2×1), with one H on each dimer atom.", "molecules": ["HCl, hydrogen chloride"], "series": [{"series": "A molecule breaks one of a surface atom's bonds (the proton's relay: none; the surface: Si(100)-(2×1), with one H on each dimer atom; the site: 1; the bond: to *SiH (a dimer bond); the atom's end groups: H; the atom's bonds to the solid: 3)", "what_changes": "the etchant", "here": "HCl"}, {"series": "A molecule breaks one of a surface atom's bonds (the etchant: HCl; the proton's relay: none; the surface: Si(100)-(2×1), with one H on each dimer atom; the site: 1; the atom's end groups: H; the atom's bonds to the solid: 3; the kind of bond: one to the solid)", "what_changes": "the bond", "here": "to *SiH (a dimer bond)"}, {"series": "A molecule breaks one of a surface atom's bonds (the etchant: HCl; the proton's relay: none; the surface: Si(100)-(2×1), with one H on each dimer atom; the site: 1; the bond: to *SiH (a dimer bond); the atom's bonds to the solid: 3)", "what_changes": "the atom's end groups", "here": "H"}, {"series": "A molecule breaks one of a surface atom's bonds (the etchant: HCl; the proton's relay: none; the surface: Si(100)-(2×1), with one H on each dimer atom; the site: 1; the bond: to *SiH (a dimer bond); the atom's end groups: H; the atom's bonds to the solid: 3)", "what_changes": "the reacting element", "here": "Si"}, {"series": "A molecule breaks one of a surface atom's bonds (the etchant: HCl; the proton's relay: none; the surface: Si(100)-(2×1), with one H on each dimer atom; the site: 1; the atom's end groups: H; the atom's bonds to the solid: 3; the kind of bond: one to the solid)", "what_changes": "the atom's replaced neighbours, and where an atom has unlike bonds the one that breaks", "here": "none, bond to *SiH (a dimer bond)"}, {"series": "A molecule breaks one of a surface atom's bonds (the etchant: HCl; the proton's relay: none; the surface: Si(100)-(2×1), with one H on each dimer atom; the site: 1; the bond: to *SiH (a dimer bond); the atom's end groups: H; the atom's bonds to the solid: 3)", "what_changes": "the O atoms in its back bonds", "here": "0"}, {"series": "A molecule breaks one of a surface atom's bonds (the etchant: HCl; the proton's relay: none; the surface: Si(100)-(2×1), with one H on each dimer atom; the site: 1; the bond: to *SiH (a dimer bond); the atom's end groups: H; the atom's bonds to the solid: 3)", "what_changes": "the dopant", "here": "none"}, {"series": "A molecule breaks one of a surface atom's bonds (the etchant: HCl; the proton's relay: none; the surface: Si(100)-(2×1), with one H on each dimer atom; the site: 1; the bond: to *SiH (a dimer bond); the atom's end groups: H; the atom's bonds to the solid: 3)", "what_changes": "the strain, in %", "here": "0"}, {"series": "A molecule breaks one of a surface atom's bonds (the etchant: HCl; the proton's relay: none; the atom's end groups: H; the atom's bonds to the solid: 3; the kind of bond: one to the solid)", "what_changes": "the surface and its site, and where an atom has unlike bonds the one that breaks", "here": "Si(100)-(2×1), with one H on each dimer atom; site 1; (*Si)₂(*SiH)SiH; bond to *SiH (a dimer bond)"}], "method": {"slab": "The slab was cut from the bulk crystal, with 7 atomic layers and an H-capped back. The lowest 2 layers and their H are held. For this record DFT relaxed all but the 32 held atoms of the slab's 80 (Si₅₆H₂₄), in a periodic cell of 10.87 by 10.87 Å at 90° (1.18 nm²) that is 25 Å high.", "dft": "Plane-wave PAW DFT, with a cutoff of 510 eV (around which the plane waves fade out), a 2×2 mesh of k-points shifted from Γ by 0.5 and 0.5 of a step, Gaussian smearing of 0.01 eV and a dipole correction. Each gas is one molecule in a box, at the same cutoff. Structures were converged on r²SCAN+rVV10's own forces, to 0.03 eV/Å unless a doubt says otherwise, by our optimiser, in which a learned potential only chooses the next point. Each energy is then a single point with a search for lower electronic states, magnetic ones included. The values in HSE06-D3(BJ), rev-vdW-DF2, RPBE and ωB97M-V are such single points on r²SCAN+rVV10's structures, and not those methods' own minima or saddles. RPBE has no dispersion term, so can put a state that dispersion binds, as it does a large adsorbed molecule, far too high.", "search": "Paths were searched with the potential PET-MAD (PET-MAD-S 1.6, learned from r²SCAN without spin), with D3(BJ) added. From 1 choice of reacting atoms it relaxed 112 poses with the bonds half made, tried to climb from 16 of them to saddles, and drove the bonds from 10 other starts, and found 19 paths, repeats included. 2 of the lowest paths were then tried in DFT. The record gives one that runs downhill from the gas if there is one, and otherwise the lowest, preferring those without side reactions. Each saddle has a negative curvature in DFT, and was followed down on both sides. A lower path, or another reaction altogether, may exist. Any barrier between the gas and the path's start wasn't searched for in DFT. Beside those counts, a second search from 34 new starts, with another learned potential, offered DFT one further path. The lowest product was also sought by a second search, from new starts.", "clusters": "A value “on a cluster” is the slab's in ωB97M-V, plus the named method's less ωB97M-V's on H15ClSi9, which is cut from each structure around the reacting atoms, with H on its 12 cut bonds. A gas is its own cluster. Those runs are the DFT code's, all-electron and scalar-relativistic, with the functionals in x2c-TZVPPall with added diffuse functions, and with no counterpoise correction. CCSD(T) is on restricted Hartree–Fock orbitals, with a frozen core and frozen natural orbitals, in x2c-TZVPPall, and MP2 adds the step to x2c-QZVPPall with diffuse functions, without extrapolating. Whatever the cluster leaves out, such as most of a molecule's binding by dispersion, stays the hybrid's. As a test of the cut, the change from r²SCAN+rVV10 to ωB97M-V in the barrier differs by 0.02 eV between cluster and slab, or 1% of that value.", "zero_point_terms": "They are harmonic, from the vibrations of 10 atoms at and around the reacting bonds, with all the others held.", "warnings": "The optimiser's points go through the program's interface for dynamics, which can warn of a trajectory's energy whenever the search jumps to an unrelated structure. A real change of electronic state at a given structure shows against its single point, and is then listed as a doubt."}, "known_errors": ["Where 17 saddles from the same search were set against experiments, mostly for small molecules on silicon and metals, r²SCAN+rVV10's energy from the gas was off by 0.38 eV on average (70% of their mean size), and too low in 16. Against seven measured activation energies of eliminations from silanes, halodisilanes and germanes in the gas, r²SCAN+rVV10 with zero-point terms was off by 0.18 eV on average (8%), and missed our mark on the changes between like reactions (0.28 eV off, or about 100% of their mean size). On those molecules ωB97M-V (7%) and CCSD(T) (5%) met our marks. The highest step of one atom's removal didn't predict the measured activation energies of eight whole etches of Si and SiO₂, and missed our mark. Three of those, all by halogens or their atoms, had a stage for which no path to a stable product was found, and the other five were off by 0.8 eV on average (about 80%).", "In a random 44 steps with a whole barrier, a harder search from another seed moved that by a mean 0.04 eV (3%), and lowered no highest saddle by over 0.05 eV, but in two it found only a barrier 0.3 or 0.5 eV (5 or 48%) higher. Of eight with a partial or stray path, it lowered one by 1.05 eV (75% of those barriers' mean). Of 11 with no barrier, it gave a saddle in one. ", "Energies are electronic ones, extrapolated to no smearing, with no zero-point, thermal or entropy terms and no spin–orbit coupling. They hold for this slab and coverage, and the slab's size wasn't varied for this case."], "doubts": ["This is the flat monohydride, whereas a wafer that was last cleaned in HF is rougher and richer in H."], "reacting_bonds": {"mechanism_searched": "The reacting Si atom gains Cl, and the Si atom from which it parts gains H.", "site_and_mechanism": "directly", "bonds_to_form": ["Si49–Cl81", "Si52–H82"], "bonds_to_break": ["Cl81–H82", "Si49–Si52"]}, "outcome": "One saddle was found on the path.", "values": [{"quantity": "barrier", "definition": "The energy of the saddle less that of the path's start.", "eV": {"r²SCAN+rVV10": 1.31, "CCSD(T) on a cluster": 1.58, "HSE06-D3(BJ)": 1.42, "rev-vdW-DF2": 1.21, "RPBE": 1.52, "ωB97M-V": 1.51}, "agreement": "The slab's 4 methods with dispersion span 0.30 eV, or 23% of r²SCAN+rVV10's value.", "zero_point_term_to_add_eV": {"r²SCAN+rVV10": -0.04}}, {"quantity": "saddle's energy from the gas", "definition": "The energy of the saddle less that of the reactants apart. It's negative where the saddle lies below the gas's level.", "eV": {"r²SCAN+rVV10": 1.18, "CCSD(T) on a cluster": 1.44, "HSE06-D3(BJ)": 1.26, "rev-vdW-DF2": 1.08, "RPBE": 1.59, "ωB97M-V": 1.36}, "agreement": "The slab's 4 methods with dispersion agree on the sign, and span 0.28 eV, or 24% of r²SCAN+rVV10's value. RPBE, without dispersion, has the same sign as r²SCAN+rVV10.", "zero_point_term_to_add_eV": {"r²SCAN+rVV10": -0.02}}, {"quantity": "reverse barrier", "definition": "The energy of the saddle less that of the path's end.", "eV": {"r²SCAN+rVV10": 2.12, "CCSD(T) on a cluster": 2.38, "HSE06-D3(BJ)": 2.19, "rev-vdW-DF2": 1.98, "RPBE": 2.02, "ωB97M-V": 2.38}, "agreement": "The slab's 4 methods with dispersion span 0.40 eV, or 19% of r²SCAN+rVV10's value.", "zero_point_term_to_add_eV": {"r²SCAN+rVV10": -0.09}}, {"quantity": "largest rise", "definition": "Each method's own largest rise from one state to a later one, between the reactants and the products, among the states that it calculated. In r²SCAN+rVV10 it's from the path's start to the saddle.", "eV": {"r²SCAN+rVV10": 1.31, "CCSD(T) on a cluster": 1.58, "HSE06-D3(BJ)": 1.42, "rev-vdW-DF2": 1.21, "RPBE": 1.59, "ωB97M-V": 1.51}, "agreement": "The slab's 4 methods with dispersion span 0.30 eV, or 23% of r²SCAN+rVV10's value.", "zero_point_term_to_add_eV": {"r²SCAN+rVV10": -0.04}}, {"quantity": "adsorption energy", "definition": "The energy of the path's start less that of the reactants apart. It's negative where the gas binds, before it reacts. Only places near the reacting sites were searched.", "eV": {"r²SCAN+rVV10": -0.13, "RPBE": 0.08}, "zero_point_term_to_add_eV": {"r²SCAN+rVV10": 0.01}}, {"quantity": "reaction energy", "definition": "The energy of the path's end less that of the reactants apart. It's negative where the step releases energy. The product is the minimum in which this path ends, and may not be the lowest.", "eV": {"r²SCAN+rVV10": -0.94, "CCSD(T) on a cluster": -0.94, "HSE06-D3(BJ)": -0.93, "rev-vdW-DF2": -0.89, "RPBE": -0.43, "ωB97M-V": -1.02}, "agreement": "The slab's 4 methods with dispersion agree on the sign, and span 0.13 eV, or 14% of r²SCAN+rVV10's value. RPBE, without dispersion, has the same sign as r²SCAN+rVV10.", "zero_point_term_to_add_eV": {"r²SCAN+rVV10": 0.07}}], "rate_constants": {"about": "log₁₀ of rates in s⁻¹ over one saddle at one site, by harmonic transition-state theory. Each takes its method's energies, and r²SCAN+rVV10's quantum vibrations of the atoms that the zero-point terms cover, with those under 50 cm⁻¹ raised to that. The spread is that of the methods with dispersion. It isn't the whole error, since tunnelling, other paths, anharmonic motion and the other atoms' entropy are left out. None is given where a barrier is too low for the theory, or from a molecule that the method binds by under 3kT. They haven't been checked against measurements, and aren't rates of growth or etching.", "tables": [{"of": "From the gas over the saddle. It's for a free site and an ideal gas at 1 Torr, and holds while adsorbed molecules mostly desorb again. None is given where they would mostly fill the site.", "rates": [{"celsius": 25, "log10_per_second": {"r²SCAN+rVV10": -16.6, "CCSD(T) on a cluster": -21.1, "HSE06-D3(BJ)": -18.0, "rev-vdW-DF2": -15.0, "RPBE": -23.7, "ωB97M-V": -19.7}, "spread_in_decades": 6.1}, {"celsius": 250, "log10_per_second": {"r²SCAN+rVV10": -8.2, "CCSD(T) on a cluster": -10.7, "HSE06-D3(BJ)": -8.9, "rev-vdW-DF2": -7.3, "RPBE": -12.2, "ωB97M-V": -9.9}, "spread_in_decades": 3.4}, {"celsius": 600, "log10_per_second": {"r²SCAN+rVV10": -3.5, "CCSD(T) on a cluster": -5.0, "HSE06-D3(BJ)": -4.0, "rev-vdW-DF2": -3.0, "RPBE": -5.9, "ωB97M-V": -4.6}, "spread_in_decades": 2.0}]}, {"of": "From the path's start over the saddle. The molecule can desorb instead, so this doesn't rank gases by how readily they react.", "rates": [{"celsius": 25, "log10_per_second": {"r²SCAN+rVV10": -10.3, "CCSD(T) on a cluster": -15.0, "HSE06-D3(BJ)": -12.2, "rev-vdW-DF2": -8.6, "RPBE": null, "ωB97M-V": -13.7}, "spread_in_decades": 6.4}, {"celsius": 250, "log10_per_second": {"r²SCAN+rVV10": null, "CCSD(T) on a cluster": null, "HSE06-D3(BJ)": -2.3, "rev-vdW-DF2": null, "RPBE": null, "ωB97M-V": null}}]}, {"of": "Backwards from the path's end over the saddle.", "rates": [{"celsius": 25, "log10_per_second": {"r²SCAN+rVV10": -21.9, "CCSD(T) on a cluster": -26.3, "HSE06-D3(BJ)": -23.1, "rev-vdW-DF2": -19.5, "RPBE": -20.2, "ωB97M-V": -26.3}, "spread_in_decades": 6.8}, {"celsius": 250, "log10_per_second": {"r²SCAN+rVV10": -6.9, "CCSD(T) on a cluster": -9.5, "HSE06-D3(BJ)": -7.6, "rev-vdW-DF2": -5.6, "RPBE": -6.0, "ωB97M-V": -9.5}, "spread_in_decades": 3.9}, {"celsius": 600, "log10_per_second": {"r²SCAN+rVV10": 1.0, "CCSD(T) on a cluster": -0.5, "HSE06-D3(BJ)": 0.6, "rev-vdW-DF2": 1.9, "RPBE": 1.6, "ωB97M-V": -0.5}, "spread_in_decades": 2.4}]}]}, "notes": ["A separate search over sites and conformers found no product of this equation alone that lies more than 0.05 eV below this path's."], "states": {"about": "All of these are r²SCAN+rVV10's, unless a key names another method. An atom's number is its place in the cell, and a bonded neighbour is any atom within about 1.3 times the sum of the covalent radii, which at a saddle can be a mere contact. Energies count from the surface before the step, with any arriving gas far away. An imaginary wavenumber is from DFT's curvature along a direction that the optimiser's model gave, so its size is a lower limit. Stiff vibrations are the harmonic ones above 1300 cm⁻¹, of the atoms around the reacting bonds alone. Bader's charges are left out where their basins were doubtful, and on a slab with covalent bonds between like atoms, where their signs can mislead. Löwdin's are on another scale, and are too positive by the electrons that their orbitals miss, as their mean shows. A slab's gap and edges are those of the whole thin slab at its k-points, surface states and underside included, so they aren't the material's own. Those points omit Γ, so they can overstate even the slab's gap, and serve only to compare states. Where a molecule has no bound empty level, its LUMO is a state of its box. The dipole is the whole cell's, and is positive where its positive end is on top.", "in_order": [{"state": "the surface before the step", "is": "a minimum", "lengths_Å": {"Si49–Si52": 2.41}, "stiff_vibrations_per_cm": [2154, 2161], "bonded_neighbours_Å": {"Si49": "H73 1.49, Si41 2.36, Si48 2.36, Si52 2.41", "Si52": "H76 1.49, Si43 2.36, Si44 2.36, Si49 2.41"}, "loewdin_charges_e": {"Si49": 0.15, "Si52": 0.15, "mean of all atoms": 0.04}, "gap_eV": {"r²SCAN+rVV10": 1.69, "HSE06-D3(BJ)": 2.12}, "band_edges_from_the_vacuum_eV": {"r²SCAN+rVV10": {"highest_filled": -5.24, "lowest_empty": -3.56}, "HSE06-D3(BJ)": {"highest_filled": -5.49, "lowest_empty": -3.37}}, "dipole_e_Å": 0.04}, {"state": "the arriving gas", "is": "a molecule of HCl", "lengths_Å": {"Cl81–H82": 1.28}, "stiff_vibrations_per_cm": [2972], "bonded_neighbours_Å": {"Cl81": "H82 1.28", "H82": "Cl81 1.28"}, "loewdin_charges_e": {"Cl81": -0.19, "H82": 0.28, "mean of all atoms": 0.05}, "homo_lumo_gap_eV": {"r²SCAN+rVV10": 7.77, "HSE06-D3(BJ)": 8.29}}, {"state": "the path's start", "is": "a minimum", "energy_eV": -0.13, "lengths_Å": {"Si49–Cl81": 4.13, "Si52–H82": 3.14, "Cl81–H82": 1.28, "Si49–Si52": 2.41}, "stiff_vibrations_per_cm": [2139, 2147, 2913], "bonded_neighbours_Å": {"Si49": "H73 1.50, Si48 2.35, Si41 2.36, Si52 2.41", "Si52": "H76 1.50, Si43 2.35, Si44 2.36, Si49 2.41", "Cl81": "H82 1.28", "H82": "Cl81 1.28"}, "loewdin_charges_e": {"Cl81": -0.18, "H82": 0.26, "mean of all atoms": 0.04}, "gap_eV": {"r²SCAN+rVV10": 1.69, "HSE06-D3(BJ)": 2.12}, "dipole_e_Å": -0.09}, {"state": "the saddle", "is": "a saddle", "energy_eV": 1.18, "lengths_Å": {"Si49–Cl81": 3.15, "Si52–H82": 1.71, "Cl81–H82": 1.93, "Si49–Si52": 2.9}, "angles_deg": {"H82–Cl81–Si49": 28, "Si52–Si49–Cl81": 63, "Cl81–H82–Si52": 120, "Si49–Si52–H82": 32}, "imaginary_wavenumber_per_cm": 599, "stiff_vibrations_per_cm": [1542, 2208, 2210], "bonded_neighbours_Å": {"Si49": "H73 1.48, H82 1.71, Si48 2.35, Si41 2.35, Si52 2.90", "Si52": "H76 1.48, H82 1.71, Si43 2.35, Si44 2.35, Si49 2.90", "Cl81": "none", "H82": "Si49 1.71, Si52 1.71"}, "loewdin_charges_e": {"Si49": 0.36, "Si52": 0.36, "Cl81": -0.52, "H82": 0.04, "mean of all atoms": 0.04}, "gap_eV": {"r²SCAN+rVV10": 1.72, "HSE06-D3(BJ)": 2.16}, "dipole_e_Å": -0.43}, {"state": "the path's end", "is": "a minimum", "energy_eV": -0.94, "lengths_Å": {"Si49–Cl81": 2.07, "Si52–H82": 1.48, "Cl81–H82": 2.68, "Si49–Si52": 4.31}, "stiff_vibrations_per_cm": [2161, 2164, 2229], "bonded_neighbours_Å": {"Si49": "H73 1.49, Cl81 2.07, Si48 2.35, Si41 2.35", "Si52": "H82 1.48, H76 1.49, Si44 2.35, Si43 2.35", "Cl81": "Si49 2.07", "H82": "Si52 1.48"}, "loewdin_charges_e": {"Si49": 0.49, "Si52": 0.27, "Cl81": -0.24, "H82": -0.05, "mean of all atoms": 0.04}, "gap_eV": {"r²SCAN+rVV10": 1.73, "HSE06-D3(BJ)": 2.16}, "dipole_e_Å": -0.09}]}, "structures": {"about": "Positions in Å of the reacting groups and the atoms that hold them, with the vacuum along +z. The minima and saddles are r²SCAN+rVV10's. The slab is periodic in its plane, so two bonded atoms may be printed a cell apart.", "the path's start": "Si41 4.16 6.72 13.73; Si43 3.99 1.43 13.72; Si44 6.72 4.16 13.73; Si48 1.43 3.99 13.72; Si49 3.22 4.93 14.93; Si52 4.93 3.22 14.93; H73 2.83 5.29 16.33; H76 5.29 2.83 16.33; Cl81 5.42 5.42 18.40; H82 4.65 4.65 17.71", "the saddle": "Si41 4.18 6.76 13.78; Si43 3.96 1.41 13.68; Si44 6.76 4.18 13.78; Si48 1.41 3.96 13.68; Si49 3.03 5.08 14.96; Si52 5.08 3.03 14.96; H73 2.46 5.43 16.29; H76 5.43 2.47 16.29; Cl81 5.36 5.36 17.06; H82 4.37 4.37 15.74", "the path's end": "Si41 4.14 6.77 13.73; Si43 4.03 1.39 13.73; Si44 6.77 4.12 13.73; Si48 1.39 4.02 13.74; Si49 2.49 5.66 15.00; Si52 5.54 2.62 15.05; H73 1.44 6.70 15.23; H76 6.51 1.65 15.64; Cl81 3.04 5.12 16.93; H82 4.86 3.30 16.19"}, "run_times": ["search for the step's paths with the learned potential PET-MAD and D3(BJ) (82 atoms): 2,734 s on 16 vCPUs (AMD EPYC).", "starts for a second search with the learned potential PET-MAD and D3(BJ) (82 atoms): 429 s on 8 vCPUs (AMD EPYC).", "searches for saddles and their ends with a learned potential, and not DFT (82 atoms): 17 s on one shared H100.", "single points on a second search's paths with the learned potential PET-MAD and D3(BJ) (82 atoms): 27 s on 4 vCPUs (AMD EPYC).", "r²SCAN+rVV10 relaxation, with the learned potential PET-MAD choosing the steps, 5 runs (80 to 82 atoms): 22 to 59 s each on 16 vCPUs (AMD EPYC, Intel Xeon).", "r²SCAN+rVV10 single point, with a search for lower electronic states, 8 runs (80 to 82 atoms): 41 to 232 s each on 16 vCPUs (AMD EPYC, Intel Xeon).", "r²SCAN+rVV10 relaxation of a molecule in the DFT code, with the learned potential PET-MAD choosing the steps (2 atoms): 11 s on 8 vCPUs (AMD EPYC).", "r²SCAN+rVV10 single point of a molecule in the DFT code, with a search for lower electronic states (2 atoms): 14 s on 8 vCPUs (AMD EPYC).", "r²SCAN+rVV10 search for saddles and their ends in the DFT code, with the learned potential PET-MAD choosing the steps (82 atoms): 397 s on 16 vCPUs (AMD EPYC).", "search for the lowest product with the learned potential PET-MAD and D3(BJ) (82 atoms): 265 s on 16 vCPUs (AMD EPYC).", "first guesses at the step's saddles with the learned potential PET-MAD and D3(BJ) (82 atoms): 256 s on 16 vCPUs (AMD EPYC).", "relaxations with a learned potential, and not DFT (82 atoms): 24 s on one shared H100.", "checks of the proposed structures with the learned potential PET-MAD and D3(BJ) (82 atoms): 19 s on 8 vCPUs (AMD EPYC).", "rev-vdW-DF2 single point of a molecule in the DFT code, with a search for lower electronic states (2 atoms): 8 s on 8 vCPUs (AMD EPYC).", "RPBE single point of a molecule in the DFT code, with a search for lower electronic states (2 atoms): 5 s on 8 vCPUs (AMD EPYC).", "HSE06-D3(BJ) single point of a molecule in the DFT code, with a search for lower electronic states (2 atoms): 11 s on 8 vCPUs (AMD EPYC).", "ωB97M-V single point of a molecule in the DFT code, with a search for lower electronic states (2 atoms): 29 s on 8 vCPUs (AMD EPYC).", "rev-vdW-DF2 single point, with a search for lower electronic states (80 atoms): 26 s on 16 vCPUs (AMD EPYC).", "RPBE single point, with a search for lower electronic states (80 atoms): 30 s on 16 vCPUs (AMD EPYC).", "HSE06-D3(BJ) single point, with a search for lower electronic states (80 atoms): 15 s on one H200.", "ωB97M-V single point, with a search for lower electronic states (80 atoms): 29 s on one H200.", "rev-vdW-DF2 single points on 3 structures in the DFT code, with a search for lower electronic states (82 atoms): 174 s on 16 vCPUs (AMD EPYC).", "RPBE single points on 3 structures in the DFT code, with a search for lower electronic states (82 atoms): 146 s on 16 vCPUs (AMD EPYC).", "HSE06-D3(BJ) single points on 3 structures in the DFT code, with a search for lower electronic states (82 atoms): 44 s on one H200.", "ωB97M-V single points on 3 structures in the DFT code, with a search for lower electronic states (82 atoms): 105 s on one H200.", "r²SCAN+rVV10 force constants by finite differences in the DFT code, 4 runs (80 to 82 atoms): 307 to 503 s each on 16 vCPUs (AMD EPYC, Intel Xeon).", "r²SCAN+rVV10 force constants by finite differences in the DFT code (2 atoms): 21 s on 8 vCPUs (AMD EPYC).", "single points of a molecule or a capped cluster in HSE06-D3(BJ), ωB97M-V, r²SCAN+rVV10, in a triple-zeta basis, in the DFT code, 5 runs (2 to 25 atoms): 4 to 55 s each on 8 vCPUs (AMD EPYC, Intel Xeon).", "CCSD(T) of a molecule or a capped cluster in a triple-zeta basis, with MP2 in a quadruple-zeta one, in the DFT code, 4 runs (23 to 25 atoms): 119 to 560 s each on 32 vCPUs (AMD EPYC, Intel Xeon).", "CCSD(T) of a molecule or a capped cluster in a triple-zeta basis, with MP2 in a quadruple-zeta one, in the DFT code (2 atoms): 4 s on 8 vCPUs (AMD EPYC)."]}